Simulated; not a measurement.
{"formula": "Ti4Fe5Zn", "space_group": "P4/mmm", "property": "magnetocrystalline anisotropy and orbital moments", "method": {"name": "r²SCAN with spin–orbit coupling, in the projected form, by second variation, summed by tetrahedra", "program": "dft", "known_error": "On 20 ferromagnetic metals in our tests, given their measured structures and orders, it had the measured easy direction for 16 and the anisotropy constant within a factor of two for 10, but another order can reverse its sign. r²SCAN has no unique form for spins that can tilt. On 60 random magnets with small cells, in the DFT code but with smearing, older PAW data and coarser k-meshes, the spin–orbit part in its multicollinear form, which we trust less, differed from the projected form's by a median of 21%, and had the other sign for 6. In the projected form, second variation came within 10% of self-consistent runs for 56 of the 58 of those that had both."}, "notes": ["The anisotropy field is 2K/M, the magnetic hardness is √(K/μ₀M²), and the bound on the energy product is for a coercivity as large as that field.", "The anisotropy is for 0 K, and includes the dipolar energy. We haven't tested the orbital moments against measurements.", "An element's sites are numbered as they come in the structure.", "The remaining notes are on the crystal's structure and ground state.", "r²SCAN puts the magnetic metals Cr, Fe and Co too low in energy beside many of their compounds, so one that has been made can seem unstable, most of all where that element is among its competing phases.", "r²SCAN can give a metal moments that are too large, or that the real one lacks, and can choose the wrong order."], "structure": {"cell": {"a": 3.03, "c": 14.663}, "sites": [["Ti", "2g", 0, 0, 0.1017], ["Ti", "2g", 0, 0, 0.305], ["Fe", "1c", 0.5, 0.5, 0], ["Fe", "2h", 0.5, 0.5, 0.2044], ["Fe", "2h", 0.5, 0.5, 0.4057], ["Zn", "1b", 0, 0, 0.5]], "relaxed_in": "r²SCAN", "starting_structure": "a calculated one from the Alexandria database"}, "values": {"anisotropy_constant_MJ_per_m3": 0.42, "anisotropy_energy_meV_per_magnetic_atom": 0.071, "easy_axis": "c", "direction_is_clear_of_the_k_point_error": true, "anisotropy_field_T": 2.5, "magnetic_hardness_parameter": 1.7, "bound_on_the_energy_product_kJ_per_m3": 37, "spin_magnetisation_T": 0.43, "orbital_moments_μB": {"spins along c": {"Ti1": -0.022, "Ti2": -0.023, "Fe1": 0.044, "Fe2": 0.045, "Fe3": 0.06, "Zn": -0.003}, "spins along a": {"Ti1": -0.021, "Ti2": -0.022, "Fe1": 0.043, "Fe2": 0.045, "Fe3": 0.062, "Zn": -0.002}}}, "ground_state": {"method": "r²SCAN", "program": "dft", "energy_above_hull_meV_per_atom": 98, "magnetic_order": "ferrimagnetic"}, "notes_on_the_results": {"notes": ["Spin–orbit coupling is added to the collinear state by second variation. In r²SCAN the spin moments within atomic spheres are Ti1 −0.92, Ti2 −0.94, Fe1 1.93, Fe2 1.98, Fe3 2.54, Zn −0.08 μB. The magnetic atoms are taken to be those of Fe1, Fe2 and Fe3.", "The easy axis is c. Spins at right angles to it, along a, cost 0.071 meV per magnetic atom more, so K = 0.42 MJ/m³, to within about 0.03 from the k-points and how they are summed.", "In meV per magnetic atom, the energy along a less that along c is made of +0.080 from spin–orbit coupling in second variation with smearing, −0.008 from removing the smearing and −0.001 from the dipolar fields between the atoms (without a sample's shape). Half the change in each element's spin–orbit energy is Ti +0.006, Fe +0.067, Zn +0.003. That splits what two elements cause together equally between them, and would add up to the first part if second order were exact.", "Orbital moments are means over a site's atoms, projected on orthogonalised (Löwdin) atomic orbitals, in second variation, and positive where parallel to the atom's spin.", "The dipolar part is summed over the spin density of the run without spin–orbit coupling. It leaves out each atom's field on itself, taking an atom to be all the points that lie nearest to it. With touching spheres as the atoms, it would be +0.000 meV per magnetic atom, in place of −0.001.", "In its projected form, r²SCAN sees the spin density only along the direction that is being tested, so a tilt of the spins away from that direction has no exchange field.", "The finest k-mesh has 2,304 points. The directions' energies are summed on it by tetrahedra, which have no smearing but converge more slowly with the k-mesh. The density, the spin and orbital moments and the elements' shares have a Gaussian smearing of 0.1 eV. The PAW data and the cutoff, of 561 eV, are the defaults of the DFT code."]}, "run_times": {"this_property": ["r²SCAN single point (10 atoms, 288 k-points, spin-polarised): 26 s on 4 vCPUs (Intel Xeon).", "NumPy and SciPy, dipolar sum over the spin density: 6 s on 4 vCPUs (Intel Xeon).", "r²SCAN single point with force-theorem magnetic anisotropy, continued from the converged state (10 atoms, 288 k-points, 2,304-point k-mesh for the non-self-consistent bands, spin-polarised): 3.5 min on 4 vCPUs (Intel Xeon).", "Together these used 16 vCPU-minutes."]}}